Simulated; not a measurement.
{"formula": "BaCu2GeS4", "space_group": "I-42m", "property": "relaxed structure and formation energy", "method": {"name": "r²SCAN", "program": "dft", "known_error": "On compounds other than oxides and halides in our tests, it missed measured formation enthalpies by 0.06 eV per atom and volumes by 1.6% on average. Its competing phases and elements may have used any of our builds. Put on one zero, their energies agreed within 0.13 meV per atom in nine of ten, but about one magnetic run in fifty ended in another state."}, "notes": ["A learned potential took the relaxation's first steps, and DFT finished it. No distortion of lower symmetry was looked for, except any that an order of spins or orbitals brings, so the crystal may be unstable against one.", "The hull is built from a list of measured and predicted phases of these elements, in the same method. Most of those were relaxed by a learned potential and then loosely by DFT, which in a few left the potential's cell as it was.", "In our tests the cohesive energies of 22 transition metals missed by 0.4 eV per atom on average, and a compound carries its elements' errors in proportion.", "The formation energy is relative to bcc Ba, fcc Cu, diamond Ge and orthorhombic S₈.", "r²SCAN puts Cu's and Ag's filled d levels too high, so such a compound's gap is typically 0.6 to 1.1 eV too narrow, and can close."], "caution": "Some of these results are doubtful; see the notes after them.", "values": {"formation_energy_eV_per_atom": -0.905, "energy_above_hull_meV_per_atom": 63, "cohesive_energy_eV_per_atom": 4.1, "band_gap_eV": 1.11, "gap_is_direct": true, "least_direct_gap_eV": 1.11, "density_g_per_cm3": 4.5, "volume_Å3_per_atom": 21.45, "magnetic_order": "none", "dimensions_of_bonding": 3, "is_polar": false, "nearest_neighbours_Å": {"Ge–S": 2.23, "Cu–S": 2.42, "Ba–S": 3.06}, "neighbours": {"Ba": "8 S (4 at 3.06 and 4 at 3.38 Å) [distorted BaS₈ triangular dodecahedron]", "Cu": "4 S at 2.42 Å [CuS₄, with angles of 96 and 144°]", "Ge": "4 S at 2.23 Å [GeS₄ tetrahedron, angles 104 to 112°]", "S": "1 Ge at 2.23 Å, 2 Cu at 2.42 Å and 2 Ba at 3.06 and 3.38 Å"}, "shortest_distances_of_other_pairs_Å": {"Ba–Cu": 3.82, "Cu–Ge": 3.82}, "lowest_mixture_of_other_formulas": [{"formula": "Cu3GeS4", "space_group": "I-42m", "share_of_atoms": 0.5, "formation_energy_eV_per_atom": -0.429, "structure_is_from": "Alexandria"}, {"formula": "Ba2GeS4", "space_group": "P2_1/m", "share_of_atoms": 0.438, "formation_energy_eV_per_atom": -1.717, "structure_is_by_analogy": true}, {"formula": "Cu", "share_of_atoms": 0.062}], "energy_above_that_mixture_meV_per_atom": 60}, "measured": ["Measured on BaCu2GeS4 (P3121): band gap 2.49 eV (UV-vis diffuse reflectance).", "Measured on BaCu2GeS4 (P3121): band gap 2.47 eV (powder).", "Measured on Cu2BaGeS4 (trigonal): band gap 2.47 eV.", "Measured on Cu2BaGeS4 (trigonal): density 4.473 g/cm³ (from lattice parameters, X-ray).", "Measured on Cu2BaGeS4 (trigonal): density 4.432 g/cm³ (single crystal, calculated from X-ray cell).", "Measured on Cu2BaGeS4 (trigonal): density 4.32 g/cm³ (directly measured, not X-ray).", "Measured on BaCu2GeS4 (P31): volume 21.65 Å³/atom (diffraction)."], "structure": {"cell": {"a": 6.348, "c": 8.516}, "sites": [["Ba", "2a", 0, 0, 0], ["Cu", "4d", 0, 0.5, 0.25], ["Ge", "2b", 0, 0, 0.5], ["S", "8i", 0.1953, 0.1953, 0.3389]], "relaxed_in": "r²SCAN", "before_relaxation": {"source": "a calculated one from the Alexandria database", "space_group": "I-42m", "cell": {"a": 6.367, "c": 8.677}, "sites": [["Ba", "2a", 0, 0, 0], ["Cu", "4d", 0, 0.5, 0.25], ["Ge", "2b", 0, 0, 0.5], ["S", "8i", 0.1956, 0.1956, 0.3386]]}}, "notes_on_the_results": {"notes": ["In a separate calculation of its elastic constants at 0 K, a strain lowered the structure's energy, so it came out mechanically unstable. These values are for it undistorted.", "Through its 8 S, Ba shares edges with 8 Cu and 2 Ge, and corners with 8 Ba and 4 Ge. Through its 4 S, Cu shares edges with 4 Ba, and corners with 4 Cu (Cu–S–Cu 136°) and 4 Ge. Through its 4 S, Ge shares edges with 2 Ba, and corners with 4 Ba and 8 Cu.", "The crystal lies 63 meV per atom above another structure of this formula, one from the Materials Project in space group P3_121. That structure has a formation energy of −0.968 eV per atom and 21.6 Å³ per atom, and is listed with 24 atoms in its primitive cell. On its own mesh of k-points, that structure's gap is 1.5 eV in r²SCAN. The Materials Project or the COD lists a sample in that space group.", "The Ba₂GeS₄ in the mixture lies 19 meV per atom below a measured form, which is in space group Pnma (COD 1538526).", "No moments survive from a start with parallel spins.", "The band gap is direct, at the zone-boundary point k = (0, 0, 1). Here k is in the reciprocal axes of the conventional cell."]}, "run_times": {"relaxation_and_ground_state": ["The learned potential PET-MAD, first guess at the structure, which DFT may not use (8 atoms): 13 s on 4 vCPUs (Intel Xeon).", "r²SCAN single point, 2 runs (8 atoms): 8 s (75 k-points, spin-polarised) and 9 s (6×6×6 k-mesh) on 4 vCPUs (AMD EPYC).", "r²SCAN relaxation (8 atoms, 75 k-points, 5 steps): 12 s on 4 vCPUs (AMD EPYC).", "r²SCAN single point with band energies, 3 runs (8 atoms, 75 k-points): from 6 s (bands at 10 k-points) to 9 s (bands at 59 k-points) on 4 vCPUs (AMD EPYC), summing to 22 s.", "Together these used 4.3 vCPU-minutes."]}}